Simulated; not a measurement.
{"material": "amorphous Al₈₀Sc₁₂La₈ oxide", "family": "amorphous high-κ oxides", "design": {"base": "Al", "second": "La", "second_percent": 8, "third": "Sc", "third_percent": 12, "fourth": null, "fourth_percent": 0, "nitrogen": 0}, "nominal_atomic_percent": {"Al": 32.0, "La": 3.2, "O": 60.0, "Sc": 4.8}, "method": "One cell of this glass, which learned potentials quenched from the melt and DFT then relaxed. One cell's values scatter about the glass's. Springs kept the hot anions from pairing. So fast a quench leaves more disorder than a real glass has, and the composition may really crystallise or unmix. VASP then calculated the cells in r²SCAN+rVV10 at one k-point, without spin. A cell counts as relaxed if no force is over 0.15 eV/Å. A learned potential proposes how the ions follow a strain or a field, and directions in which it slides are pinned. That can leave one cell's modulus a fifth too high. The moduli are Voigt's averages, an upper bound. Neighbours are counted within 1.32 times the cation's usual distance to its three nearest anions, and their means are over the cations. The mean bond length averages each kind of bond's median. The formation energy is from the elements' crystals and molecules, whose runs had their own cutoff and k-meshes, with no correction. The electrons' responses are plain r²SCAN's. The spectrum is of independent electrons on a finer mesh, with the empty bands raised by HSE06's shift. Tauc's line is fitted where α is 30,000 to 200,000 per cm, and no gap is given where it ends well below the cells' lowest transitions. The index is at 633 nm, from ε∞ in a finite field, with that spectrum's dispersion.", "check_against_measurements": {"summary": "Against measurements on dense films and bulk glasses of oxides and oxynitrides, this method's mean error, and its root-mean-square error in a change, were: density 1% low and 5% (45 cases); Young's modulus 18% low and 21% (29 cases); index 1% high and 3% (34 cases); dielectric constant κ 3% low and 37% (76 cases); Tauc gap 13% low and 23% (31 cases, and 1 with no value). Over amorphous materials of all sorts, they were 1% high and 2% for 50 bond lengths, and 1% high and 13% for 53 coordination numbers. No formation energy or thermal conductivity was compared.", "properties": {"density": {"bar": "met", "least_change_taken_as_resolved": "12%"}, "Young's modulus": {"bar": "missed, with an error in a change of 21% (23% among films), against a bar of 11% and 64% for predicting no change", "least_change_taken_as_resolved": "26%"}, "refractive index": {"bar": "missed, with an error in a change of 4.1% among films, against a bar of 3.5% and 19% for predicting no change", "least_change_taken_as_resolved": "7%"}, "dielectric constant κ": {"bar": "missed, with an error in a change of 37% (45% among films), against a bar of 15% and 90% for predicting no change", "least_change_taken_as_resolved": "57%"}, "Tauc gap": {"bar": "missed, with an error in a change of 23%, against a bar of 9% and 39% for predicting no change", "least_change_taken_as_resolved": "26%"}, "mean bond length": {"bar": "missed, with an error in a change of 2.7% among films, against a bar of 2% and 22% for predicting no change", "least_change_taken_as_resolved": "4%"}, "mean coordination number": {"bar": "missed, with an error in a change of 13% (15% among films), against a bar of 10% and 69% for predicting no change", "least_change_taken_as_resolved": "17%"}}}, "atoms_in_the_cell": {"Al": 32, "La": 3, "O": 60, "Sc": 5}, "density_g_per_cm3": 3.468, "youngs_modulus_gpa": 126.828, "mean_coordination": 4.75, "mean_bond_length_angstrom": 1.924, "formation_energy_ev_per_atom": -3.332, "static_dielectric_constant": 10.223, "refractive_index": 1.747, "tauc_gap_ev": 6.064, "bulk_modulus_gpa": 104.604, "shear_modulus_gpa": 48.858, "electronic_dielectric_constant": 2.996, "hse06_gap_between_levels_at_gamma_ev": 5.072, "failures": [], "structure_from_the_learned_potential": {"cubic_cell_side_angstrom": 10.565, "positions_angstrom": {"Al": [[6.846, 0.821, 2.279], [8.823, 9.668, 1.541], [7.502, 7.436, 3.602], [4.384, 2.861, 2.117], [6.422, 9.797, 10.084], [2.833, 0.645, 6.093], [9.68, 7.778, 5.689], [7.958, 10.211, 4.659], [2.433, 7.9, 2.26], [3.902, 3.594, 8.008], [2.268, 7.206, 4.766], [1.295, 5.644, 7.03], [6.545, 5.132, 1.549], [10.042, 7.063, 1.377], [6.536, 5.282, 7.384], [8.978, 5.216, 3.63], [2.02, 0.164, 9.251], [1.971, 2.004, 3.638], [8.522, 0.971, 7.008], [8.937, 3.815, 6.291], [9.143, 3.431, 0.331], [0.687, 9.881, 4.407], [4.46, 7.671, 6.769], [4.844, 9.378, 4.114], [5.214, 7.939, 1.44], [1.712, 8.615, 7.155], [9.71, 0.826, 9.706], [0.793, 4.317, 1.95], [2.913, 4.737, 4.062], [9.703, 5.507, 8.694], [7.541, 6.788, 9.961], [3.869, 0.11, 1.364]], "La": [[6.152, 2.807, 9.892], [5.985, 2.442, 5.004], [2.556, 6.565, 9.933]], "O": [[5.18, 4.109, 1.203], [0.879, 7.397, 6.048], [8.703, 2.594, 7.517], [7.839, 5.676, 8.578], [6.13, 0.653, 9.154], [10.152, 5.575, 2.32], [2.425, 5.498, 5.596], [3.676, 7.229, 1.167], [9.258, 10.519, 8.235], [8.772, 8.03, 2.206], [7.341, 5.648, 3.037], [8.611, 1.27, 5.227], [2.461, 2.091, 5.287], [2.297, 4.465, 8.056], [8.985, 6.665, 4.571], [6.325, 6.702, 0.664], [4.386, 0.08, 5.442], [7.211, 4.291, 6.118], [10.204, 4.174, 9.723], [5.299, 1.39, 1.467], [9.284, 6.887, 10.322], [9.849, 9.889, 0.156], [1.641, 9.918, 5.922], [4.849, 2.444, 7.036], [9.038, 7.871, 7.302], [7.314, 10.275, 0.951], [7.738, 4.444, 0.487], [6.262, 0.069, 3.8], [7.34, 8.542, 5.03], [3.867, 8.034, 5.139], [5.185, 8.964, 7.689], [7.363, 2.411, 2.9], [10.139, 4.942, 6.979], [5.887, 8.05, 3.058], [3.597, 2.768, 9.542], [7.059, 0.026, 6.593], [1.101, 7.587, 1.072], [3.68, 9.443, 2.7], [2.627, 6.314, 3.27], [8.649, 0.115, 2.947], [0.618, 0.884, 3.62], [1.418, 8.456, 3.67], [0.779, 1.45, 9.439], [2.947, 7.409, 7.6], [10.149, 3.034, 1.731], [5.96, 6.775, 6.721], [0.593, 6.556, 8.554], [3.058, 0.433, 7.835], [8.516, 1.921, 10.337], [3.053, 1.694, 2.289], [5.039, 9.363, 0.452], [1.151, 9.245, 8.665], [1.615, 3.741, 3.374], [2.657, 10.424, 0.204], [5.237, 4.689, 8.401], [7.367, 8.461, 9.335], [9.371, 3.791, 4.537], [1.887, 4.571, 0.631], [4.344, 3.714, 3.726], [9.685, 9.408, 5.02]], "Sc": [[9.339, 2.027, 3.43], [1.644, 3.28, 9.682], [7.102, 8.535, 7.112], [9.828, 8.599, 9.026], [5.122, 0.361, 7.477]]}}, "structure_relaxed_by_dft": {"cubic_cell_side_angstrom": 10.568, "positions_angstrom": {"Al": [[6.846, 0.824, 2.274], [8.828, 9.668, 1.549], [7.5, 7.441, 3.602], [4.375, 2.859, 2.109], [6.432, 9.801, 10.092], [2.838, 0.643, 6.092], [9.692, 7.776, 5.698], [7.956, 10.215, 4.664], [2.422, 7.907, 2.257], [3.904, 3.596, 8.009], [2.273, 7.213, 4.769], [1.296, 5.641, 7.034], [6.547, 5.131, 1.55], [10.038, 7.054, 1.377], [6.549, 5.291, 7.385], [8.976, 5.219, 3.641], [2.014, 0.157, 9.251], [1.97, 2.005, 3.637], [8.523, 0.976, 7.008], [8.948, 3.819, 6.295], [9.148, 3.436, 0.33], [0.679, 9.886, 4.409], [4.466, 7.678, 6.777], [4.848, 9.377, 4.116], [5.213, 7.941, 1.436], [1.719, 8.621, 7.157], [9.7, 0.824, 9.708], [0.791, 4.315, 1.953], [2.912, 4.742, 4.063], [9.707, 5.519, 8.699], [7.542, 6.792, 9.964], [3.866, 0.105, 1.368]], "La": [[6.158, 2.812, 9.893], [6.003, 2.436, 4.999], [2.557, 6.545, 9.939]], "O": [[5.187, 4.102, 1.2], [0.886, 7.399, 6.055], [8.716, 2.597, 7.52], [7.846, 5.687, 8.576], [6.145, 0.653, 9.155], [10.145, 5.568, 2.324], [2.425, 5.502, 5.599], [3.67, 7.238, 1.164], [9.244, 10.517, 8.24], [8.768, 8.024, 2.206], [7.34, 5.653, 3.04], [8.594, 1.283, 5.224], [2.456, 2.087, 5.288], [2.304, 4.469, 8.06], [8.985, 6.673, 4.576], [6.325, 6.703, 0.664], [4.394, 0.078, 5.447], [7.221, 4.291, 6.121], [10.207, 4.178, 9.721], [5.295, 1.385, 1.474], [9.286, 6.88, 10.321], [9.842, 9.892, 0.155], [1.652, 9.912, 5.914], [4.852, 2.444, 7.035], [9.042, 7.868, 7.307], [7.321, 10.279, 0.957], [7.746, 4.453, 0.487], [6.264, 0.077, 3.8], [7.331, 8.551, 5.026], [3.871, 8.042, 5.147], [5.193, 8.972, 7.695], [7.378, 2.417, 2.875], [10.145, 4.949, 6.98], [5.883, 8.053, 3.055], [3.593, 2.764, 9.537], [7.062, 0.025, 6.593], [1.091, 7.584, 1.07], [3.678, 9.446, 2.706], [2.635, 6.321, 3.272], [8.649, 0.107, 2.957], [0.615, 0.885, 3.621], [1.409, 8.455, 3.672], [0.772, 1.437, 9.441], [2.955, 7.42, 7.613], [10.158, 3.027, 1.724], [5.966, 6.783, 6.73], [0.599, 6.567, 8.553], [3.051, 0.428, 7.836], [8.517, 1.925, 10.344], [3.049, 1.688, 2.286], [5.046, 9.37, 0.455], [1.137, 9.256, 8.656], [1.616, 3.742, 3.375], [2.662, 10.418, 0.198], [5.252, 4.68, 8.398], [7.367, 8.465, 9.337], [9.374, 3.79, 4.54], [1.883, 4.555, 0.63], [4.338, 3.709, 3.72], [9.684, 9.415, 5.042]], "Sc": [[9.341, 2.025, 3.426], [1.635, 3.265, 9.678], [7.111, 8.543, 7.113], [9.827, 8.603, 9.032], [5.123, 0.368, 7.484]]}}, "run_times": ["melt and quench on the learned potential PET-MAD-S 1.6 (with VASP's single points, to correct its pressure), 6 runs (100 atoms): 5,769 to 7,380 s each on 4 vCPUs (AMD EPYC).", "r²SCAN+rVV10 relaxation in VASP, 6 runs (100 atoms): 252 to 2,231 s each on 16 vCPUs (AMD EPYC, Intel Xeon).", "r²SCAN response to a field in VASP, 4 runs (100 atoms): 894 to 1,821 s each on 16 vCPUs (AMD EPYC, Intel Xeon).", "r²SCAN+rVV10 force constants in VASP, 4 runs (100 atoms): 714 to 1,016 s each on 16 vCPUs (AMD EPYC).", "r²SCAN+rVV10 elastic constants in VASP, 6 runs (100 atoms): 773 to 1,970 s each on 16 vCPUs (AMD EPYC, Intel Xeon).", "HSE06 levels in VASP, 4 runs (100 atoms): 121 to 215 s each on 16 vCPUs (AMD EPYC, Intel Xeon).", "r²SCAN optical spectrum in VASP, 4 runs (100 atoms): 420 to 864 s each on 16 vCPUs (AMD EPYC, Intel Xeon)."]}